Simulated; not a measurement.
{"formula": "C12H8Br2N4Ni", "space_group": "Fdd2", "property": "band gap", "method": {"name": "HSE06, without phonons or spin–orbit coupling", "program": "dft", "known_error": "In our tests on 44 magnetic insulators of 3d metals, HSE06 missed the measured gap, mostly an edge of absorption, by 0.7 eV on average, and was usually too wide."}, "notes": ["The least direct gap is taken within one spin.", "HSE06's band edges were sought on its k-mesh, at points where the ground state's bands lie at or near their edges, and where its own levels pointed to a narrower gap. So a place that symmetry doesn't fix is usually taken from those bands, and is only rough.", "Excitations within a partly filled d shell can absorb light far below this gap.", "Coordinates of k are in the reciprocal axes of the conventional cell.", "The remaining notes are on the crystal's structure and ground state.", "r²SCAN+rVV10 can choose the wrong magnetic order, or give one to a crystal that really has none."], "caution": "The crystal's structure or ground state is in some doubt; see the notes after the results.", "values": {"band_gap_eV": 3.02, "gap_type": "indirect", "valence_top_at": "Γ", "conduction_bottom_at": "near k = (0.45, 0.08, 0.49)", "least_direct_gap_eV": 3.39, "least_direct_gap_at": "zone-boundary point k = (0.5, 0.5, 0.5)"}, "structure": {"cell": {"a": 26.515, "b": 26.854, "c": 3.687}, "sites": [["Ni", "8a", 0, 0, 0], ["C", "16b", 0.0036, 0.1104, 0.0337], ["C", "16b", 0.0129, 0.3411, 0.6014], ["C", "16b", 0.0239, 0.1972, 0.1347], ["C", "16b", 0.0645, 0.332, 0.6448], ["C", "16b", 0.0777, 0.4192, 0.545], ["C", "16b", 0.0969, 0.3721, 0.6115], ["N", "16b", 0.0281, 0.428, 0.5119], ["N", "16b", 0.055, 0.2271, 0.1656], ["H", "16b", 0.0432, 0.102, 0.999], ["H", "16b", 0.0782, 0.2948, 0.7021], ["H", "16b", 0.1023, 0.4512, 0.5197], ["H", "16b", 0.1129, 0.1167, 0.3921], ["Br", "16b", 0.0627, 0.0232, 0.5086]], "relaxed_in": "r²SCAN+rVV10", "starting_structure": "a measured one from the Crystallography Open Database"}, "ground_state": {"method": "r²SCAN+rVV10", "program": "dft", "energy_above_hull_meV_per_atom": 276, "band_gap_eV": 1.99, "magnetic_order": "ferromagnetic", "kind_of_order_is_decided_in_this_method": false}, "notes_on_the_results": {"notes": ["Both edges belong to the majority spin.", "The remaining notes are on the crystal's structure and ground state.", "The crystal's relaxation began in space group Cc with 54 atoms in the primitive cell, and ended within 0.03 Å of the higher symmetry of space group Fdd2.", "The magnetic order is undecided, since the lowest states are too close to rank with confidence."]}, "run_times": {"this_property": ["HSE06 single point with band energies (54 atoms, 15 k-points, bands at 8 k-points, spin-polarised): 2.9 min on 32 vCPUs (AMD EPYC)."]}}